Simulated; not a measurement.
{"property": "core-level binding energies and their shifts (XPS)", "surface": "β-Si₃N₄(0001) with 6.0 F and 6.0 NH per nm²", "species": "TaCl5 (tantalum pentachloride), adsorbed whole. Its Ta is bonded to 1 F of the surface. It accepts 1 hydrogen bond.", "structure_from": "r²SCAN+rVV10 in our DFT code relaxed it, after a search with a learned potential. It's the lowest structure found in which the adsorbate stays whole, and its reactions, which may lead lower, weren't searched for. In that functional it lies at -0.76 eV from the clean slab and the free adsorbate.", "series": ["Core levels after adsorption of compounds of Ta on β-Si₃N₄(0001) with 6.0 F and 6.0 NH per nm², changing the ligands", "Core levels after adsorption of the compounds MCl5 on β-Si₃N₄(0001) with 6.0 F and 6.0 NH per nm², changing the central atom M", "Core levels after adsorption of TaCl5 on β-Si₃N₄(0001), changing how the surface is ended"], "slab": "The slab was cut from the bulk crystal, with five atomic planes. Its lowest layers are held at the bulk's places, and their cut bonds are capped with H. Its top was annealed with the learned potential PET-MAD-S 1.6, and r²SCAN+rVV10 then chose among several forms. Here its cell has 45 Si, 60 N, 27 H, 9 F, Ta and 5 Cl in all, on 1.50 nm², which makes 0.67 of the added species per nm². The crystal's own narrow channels run straight through the slab, to its held back. Its lowest empty level lies at its back.", "definition": "A binding energy is the energy that takes one electron out of that atom's core shell, with the other electrons relaxed and the nuclei held, as in the main line of an X-ray photoelectron spectrum (XPS). It counts from the clean face's vacuum level, with the substrate's own lines held where they are on the clean face, as spectra are aligned in practice. A measured spectrum counts from the sample's Fermi level, and so lies several eV lower, so it's the distances between the lines here, the substrate's included, that compare with one. A shift is this line less the other, so that a positive one is a higher binding energy. Its initial-state part is the change in the depth of the shell's Kohn–Sham level without a hole, and its final-state part is the rest, which is negative where the hole is better screened. Satellites, multiplets and vibrations are left out.", "method": "Plane-wave PAW DFT in VASP 6.6.1, in r²SCAN, HSE06 and PBEsol, all on that one structure, with a cutoff of 450 eV, real-space projectors, Gaussian smearing of 0.05 eV, the Γ point, and the Coulomb kernel cut off across the vacuum. The PAW files are Si_GW, N_GW, H, F, Ta_pv and Cl_GW. Each energy is the difference of two self-consistent total energies, with and without the hole (ΔSCF). The hole is spherical and has no spin, and the rest of the core is frozen. The runs have no spin. The electron leaves the slab. Our own classical correction turns the thin slab, with a hole in every cell, into a thick solid with one hole. It treats the hole as a charge in a layered dielectric (after Komsa and Pasquarello, Phys. Rev. Lett. 110, 095505, 2013), whose permittivity is the slab's own answer to a field in r²SCAN. With a hole the bands' fillings are held, with few or no empty bands, so VASP's warnings of too few bands and of their order are expected. The energy is minimised until a step gains under 3 meV, or for at most 16 steps (twice, if those still gain over 30), in PBEsol from the ground state's orbitals, and then in each other functional from the last one's. That aims at the state which grows out of the ground state, though where the hole pulls an empty level down, electrons can drift into it. Charges are Bader's, from critic2, and count the hole's own. They're only a rough guide to a shift, since a hole makes its atom's basin swell, and the border between two atoms of one element moves easily. So a species' gain of Bader electrons overstates what the hole draws from the slab, most of all where its atom is bonded to the surface. A bond here is a distance within about 0.4 Å of the sum of two covalent radii.", "scale": "The calculation gives only differences, so each functional is made to match one measured line of each element, which no shift depends on: Ta 4f7/2 at 21.6 eV from the Fermi level in tantalum (as given by the X-Ray Data Booklet), with HSE06 made to match r²SCAN on TaCl5 gas instead; Cl 2p3/2 at 207.39 eV in HCl gas (as given by Beach, 1985); F 1s at 694.31 eV in HF gas (as given by Beach, 1985); N 1s at 405.52 eV in NH3 gas (as given by Jana and Herbert, 2023); Si 2p3/2 at 107.1 eV in SiH4 gas (our estimate from the 107.3 eV that Ozaki et al., 2016 give for Si 2p, which we take for the doublet's centre). ", "known_errors": "Our lab check was on OH, water and small molecules on oxides, half of them on TiO₂. r²SCAN missed 14 measured shifts between two lines of one element in one sample by 0.30 eV on average, or 11% of their mean size (HSE06 by 0.31 eV and PBEsol by 0.29 eV), and by 1.1 at most, and had the right sign in 14 of the 14 of 0.2 eV or more. It missed 4 distances between lines of unlike elements by 0.34 eV on average, or 0.16% (HSE06 by 0.26 eV and PBEsol by 0.53 eV), and by 0.5 at most. That met our own marks. It had no case like this one, with such a species on this sort of substrate, so these values' errors may be larger. A transition metal's own line in a compound is less sure: r²SCAN missed 6 measured shifts of Ti, Cr, Fe and Co between gases by 0.45 eV on average, or 18% (HSE06 by 0.30 eV). The scale of Ta is set in a metallic crystal, and carries over to other materials less well. On such scales r²SCAN's binding energies of gases were off from measurements by -0.1 to +0.1 eV for Sn, -1.2 to -0.3 eV for Ti, -1.1 to -0.3 eV for Cr, +0.3 to +0.4 eV for Fe and +0.2 to +0.9 eV for Co (at most 0.3%), and no other element was tested. A distance between such a line and another element's has that error too, and shifts between like compounds should be surer. On the molecules by which we chose the PAW files, r²SCAN's shifts differed on average from those of all-electron PySCF, whose whole core relaxes, by 0.19 eV for Ta (6%; 3 molecules; 0.07 eV in the final-state part alone), 0.09 eV for Cl (3%; 7 molecules; 0.03 eV in the final-state part alone), 0.03 eV for F (3%; 8 molecules; 0.01 eV in the final-state part alone), 0.04 eV for N (1%; 8 molecules; 0.02 eV in the final-state part alone) and 0.18 eV for Si (7%; 6 molecules; 0.11 eV in the final-state part alone). In tests on a few insulators and semiconductors, a line moved by 0.03 eV on average and 0.16 at most with the holes twice as far apart, at the same coverage (21 holes, in PBEsol); by 0.03 eV on average and 0.10 at most with a thicker slab (9 holes, in PBEsol); by 0.01 eV on average and 0.08 at most with a finer k-mesh (15 holes, in PBEsol); by 0.03 eV on average and 0.13 at most with a cutoff of 600 eV and exact projectors (9 holes, in r²SCAN). Between our thin slabs of one compound, the distance of the substrate's own lines from each other varies by up to about 0.4 eV (0.7 in SrTiO₃). No shift of a surface species from a free molecule was checked against measurements, and such a one also has the error of the face's vacuum level. The lines are for this coverage, and include the field of the species in the other cells. In three PBEsol tests outside metals, a quarter of the coverage moved a line by 0.14 to 0.37 eV, or 14 to 27% of the species' change to the vacuum level. A line also depends on its structure: bonds 0.02 Å shorter moved one molecule's Hf 4f by 0.22 eV.", "substrate": {"about": "Its own lines are of a hole on one atom near the clean slab's middle, which is only 4 Å under its outermost atoms, moved by their initial-state shifts to the mean of that element's atoms there.", "binding_energy_eV": {"Si 2p3/2": {"r²SCAN": 106.79, "HSE06": 106.86, "PBEsol": 106.63}, "N 1s": {"r²SCAN": 402.71, "HSE06": 402.8, "PBEsol": 402.81}}, "standard_deviation_of_those_atoms'_levels_in_r²SCAN_eV": {"Si": 0.01, "N": 0.11}, "electronic_permittivity_in_the_slab's_middle_in_r²SCAN": 4.0, "change_of_the_vacuum_level_from_the_clean_face's_in_r²SCAN_eV": 0.11}, "lines": [{"line": "Ta 4f7/2", "atom": "Ta1", "which_is": "Ta in TaCl5, bonded to 5 Cl, and to F of the surface", "atoms_like_it_with_itself": 1, "bond_lengths_ang": {"Cl": [2.24, 2.3, 2.31, 2.32, 2.34], "surface F": [2.39]}, "height_over_the_clean_face's_outermost_heavy_atom_ang": 2.4, "rerun": "So r²SCAN and HSE06 were run again from r²SCAN's own ground state, which stops sooner, with less of that transfer, and those are the values here. Where a transfer is real, the first value may be the better one. PBEsol's correction for the images takes the new dipole too. At first r²SCAN gave 32.44 eV.", "doubt": "Its energy was slow to settle, probably as electrons drifted into a level that the hole pulls down. So every functional's value may include some or all of that transfer, and a measured line may be split, or lie higher. ", "binding_energy_eV": {"r²SCAN": 32.82, "HSE06": 32.81, "PBEsol": 32.15}, "shifts": [{"from": "free TaCl5's Ta bonded to 5 Cl", "eV": {"r²SCAN": -1.02, "HSE06": -1.03, "PBEsol": -1.1}, "initial-state_part_in_r²SCAN_eV": -0.07, "final-state_part_in_r²SCAN_eV": -0.95}], "in_r²SCAN": {"bader_charge_without_and_with_the_hole_e": [2.54, 2.24], "species'_gain_of_bader_electrons_with_the_hole": 0.15, "correction_for_the_hole's_images_already_included_eV": 2.44}}, {"line": "Cl 2p3/2", "atom": "Cl2", "which_is": "Cl in TaCl5, bonded to Ta", "atoms_like_it_with_itself": 4, "bond_lengths_ang": {"Ta": [2.3]}, "height_over_the_clean_face's_outermost_heavy_atom_ang": 2.0, "binding_energy_eV": {"r²SCAN": 204.58, "HSE06": 204.61, "PBEsol": 204.56}, "shifts": [{"from": "free TaCl5's Cl bonded to Ta (the mean of 5 such atoms, at 205.97 eV in r²SCAN, which lie from 205.54 to 206.26)", "eV": {"r²SCAN": -1.39, "HSE06": -1.39, "PBEsol": -1.41}, "initial-state_part_in_r²SCAN_eV": -0.5, "final-state_part_in_r²SCAN_eV": -0.89}], "in_r²SCAN": {"bader_charge_without_and_with_the_hole_e": [-0.5, 0.1], "species'_gain_of_bader_electrons_with_the_hole": 0.07, "range_of_the_like_atoms'_initial-state_shifts_from_this_one_eV": [-0.03, 0.07], "correction_for_the_hole's_images_already_included_eV": 2.45}}, {"line": "Cl 2p3/2", "atom": "Cl3", "which_is": "Cl in TaCl5, bonded to Ta", "atoms_like_it_with_itself": 1, "bond_lengths_ang": {"Ta": [2.24]}, "height_over_the_clean_face's_outermost_heavy_atom_ang": 4.6, "binding_energy_eV": {"r²SCAN": 205.56, "HSE06": 205.61, "PBEsol": 205.49}, "shifts": [{"from": "free TaCl5's Cl bonded to Ta (the mean of 5 such atoms, at 205.97 eV in r²SCAN, which lie from 205.54 to 206.26)", "eV": {"r²SCAN": -0.41, "HSE06": -0.39, "PBEsol": -0.47}, "initial-state_part_in_r²SCAN_eV": 0.38, "final-state_part_in_r²SCAN_eV": -0.79}], "in_r²SCAN": {"bader_charge_without_and_with_the_hole_e": [-0.45, 0.15], "species'_gain_of_bader_electrons_with_the_hole": 0.09, "correction_for_the_hole's_images_already_included_eV": 2.59}}, {"line": "F 1s", "atom": "F4", "which_is": "surface F bonded to Si, and to Ta of the species", "atoms_like_it_with_itself": 1, "bond_lengths_ang": {"Si": [1.64], "species Ta": [2.39]}, "height_over_the_clean_face's_outermost_heavy_atom_ang": 0.0, "binding_energy_eV": {"r²SCAN": 692.51, "HSE06": 692.44, "PBEsol": 692.33}, "in_r²SCAN": {"bader_charge_without_and_with_the_hole_e": [-0.87, -0.08], "correction_for_the_hole's_images_already_included_eV": 2.22}}], "agreement_of_the_functionals": {"shifts_whose_sign_they_agree_on": 3, "shifts_whose_sign_they_disagree_on": 0, "their_mean_span": "0.06 eV, or 6% of the shifts' mean size"}, "clean_face's_top_atoms'_binding_energies_in_r²SCAN_eV": ["F bonded to Si, 0.0 Å deep: 691.83"], "structure": {"about": "In Å, with z along the outward normal. The atoms with lines are numbered, and the rest of the species and the slab's nearest atoms follow.", "cell_ang": [[13.158, 0.0, 0.0], [-6.579, 11.395, 0.0], [0.0, 0.0, 23.0]], "atoms": ["Ta1 0.00 0.00 0.00", "Cl2 -0.42 2.23 -0.42", "Cl3 -0.22 0.03 2.22", "F4 0.16 -0.04 -2.38", "Cl 2.26 0.43 -0.20", "Cl -2.20 -0.50 -0.61", "Cl 0.46 -2.26 -0.26", "Si 1.13 -0.02 -3.70", "H -2.13 0.58 -2.86", "N 2.15 -1.37 -3.52", "N 2.06 1.38 -3.71", "N 0.16 0.00 -5.11", "H -0.65 -2.64 -2.82", "N -2.02 1.14 -3.70", "H 2.51 1.65 -2.84", "F -4.62 0.02 -2.41", "F -2.32 3.56 -2.43", "N -0.18 -2.81 -3.71", "F 2.04 -3.80 -2.43", "F 4.33 -0.31 -2.41", "Si -1.56 0.23 -5.08", "H -4.07 -2.15 -2.84", "Si 1.50 -2.96 -3.67", "F 2.00 3.83 -2.41"]}, "run_times": ["the ground state of a slab in VASP, in PBEsol and then r²SCAN and then HSE06, with its answer to a field (147 atoms): 3,373 s on 16 vCPUs (Intel Xeon).", "a core hole of a slab in VASP, in PBEsol and then r²SCAN and then HSE06, 4 runs (147 atoms): 689 to 1,338 s each on 16 vCPUs (AMD EPYC, Intel Xeon).", "a core hole of a slab in VASP, in r²SCAN and then HSE06 (147 atoms): 2,163 s on 16 vCPUs (AMD EPYC)."]}